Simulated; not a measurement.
{"formula": "Mg2Si", "space_group": "Fm-3m", "property": "the optical frequencies, with the atoms that move in each", "method": {"name": "lattice dynamics at Γ, starting from the crystal as relaxed in PBE+D3", "program": "our DFT code", "run_in": "PBE+D3", "as_run": ["Our DFT code calculated the vibrations at Γ by perturbation theory in PBE+D3, for the relaxed crystal."], "in_general": "The harmonic frequencies at the zone centre of the primitive cell are calculated in the ground state's own method and magnetic order, for a metal or an insulator. They leave out the longitudinal shift, anharmonicity and the rest of the zone, so they can't show that a crystal is stable. Against 15 or more crystals' measurements, r²SCAN's and HSE06's highest frequency was typically 2 or 3% off, more if soft. Our DFT code gives the force constants, or VASP the forces on displaced atoms, from which our own scripts take them. The scripts impose the crystal's symmetry and the acoustic sum rule, and find the modes."}, "notes": ["Our DFT code calculated the vibrations at Γ by perturbation theory in PBE+D3, for the relaxed crystal."], "structure": {"cell": {"a": 6.274}, "sites": [["Mg", "8c", 0.25, 0.25, 0.25], ["Si", "4a", 0, 0, 0]], "relaxed_in": "PBE+D3", "starting_structure": "a measured one from the Crystallography Open Database"}, "values": {"lowest_optical_vibration_at_Γ_in_cm⁻¹": 270, "highest_vibration_at_Γ_without_the_longitudinal_shift_in_cm⁻¹": 294}, "notes_on_the_results": {"notes": ["Optical vibrations at Γ in cm⁻¹, each with the element that has the largest share of its kinetic energy: 270 (×3, 100% Mg), 294 (×3, 63% Si). In a polar crystal these are the transverse frequencies.", "Each element's frequency in cm⁻¹, if one of its atoms moved in every primitive cell, all in step, with the other atoms held, as a root mean square over sites and directions: Mg 229 and Si 234. The root mean square of all the frequencies at Γ, with the three acoustic ones as zero, is 230 cm⁻¹."]}, "run_times": {"this_calculation": ["Our DFT code, PBE+D3 DFPT Γ-point phonons with their ground state (3 atoms, 6×6×6 k-mesh): 3 s on 4 vCPUs (Intel Xeon)."]}}